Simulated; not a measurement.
{"formula": "InGaO3", "space_group": "R-3", "property": "point defect", "of": {"defect": "Ga vacancy"}, "method": {"name": "r²SCAN supercell at one k-point, searched from several starting structures in PBEsol, corrected for its size, and set against HSE06's band edges", "program": "VASP 6.6.1, with our DFT code for the band edges and the permittivity, and pydefect 0.10.1 for the correction", "known_error": "This sort of defect wasn't checked systematically, but donors' levels deeper than 0.1 eV were 0.4 eV from measured ones on average, and anion vacancies' 0.6 eV, and localised holes were up to 0.8 eV too deep; formation energies were 0.5 eV off for Schottky and Frenkel pairs, nearly all in halides, and a like calculation of neutral oxygen vacancies was 0.8 eV off."}, "notes": ["Charges from +3 to −3 were calculated, in a supercell of 80 atoms whose images lie 10.5 Å apart. There, at one mean-value k-point, away from Γ, VASP relaxed 55 defect structures with PBEsol, and then, with r²SCAN, the best at each charge that the defect held. A relaxation stops, often at its first step in the second functional, once it is predicted to gain under 4 meV more in the first or 8 meV in the second, and that gain is counted. One that runs out of steps may have up to 50 meV left. The size correction (after Kumagai and Oba) uses a static permittivity of 12.1 to 16.2 by axis.", "O₂ is taken as no richer than at 1000 K and 1 bar, and all else is at 0 K.", "The remaining notes are on the crystal's structure and ground state.", "The gap of an oxide of Zn, Cd, In or tetravalent Sn in r²SCAN is often half the real one."], "caution": "Some of these results are doubtful; see the notes after them.", "structure": {"cell": {"a": 5.226, "c": 14.113}, "sites": [["In", "6c", 0, 0, 0.1382], ["Ga", "6c", 0, 0, 0.3504], ["O", "18f", 0.0223, 0.3797, 0.9216]], "relaxed_in": "r²SCAN", "starting_structure": "a calculated one from the Alexandria database"}, "values": {"host_band_gap_eV": 3.42, "stable_charges": null, "transition_levels": [{"charges": "-1/-2", "above_valence_band_eV": null, "below_conduction_band_eV": null}, {"charges": "-2/-3", "above_valence_band_eV": 2.4, "below_conduction_band_eV": 1.02, "kind": "hole localised at the defect"}], "formation_energy_with_fermi_level_at_valence_band_top_eV": {"+2": null, "+1": null, "-1": null, "-2": null, "-3": null}, "formation_energy_with_fermi_level_in_mid_gap_eV": null, "growth_for_these_energies": {"favours_the_defect": "most", "chemical_potentials_from_elements_at_0_K_eV": {"Ga": -3.57}, "in_equilibrium_with": ["the phases into which the crystal would decompose, in its place", "O₂ gas at 1000 K and 1 bar", "solid Ga₂O₃ from the Materials Project"]}, "opposite_growth": {"chemical_potentials_from_elements_at_0_K_eV": {"Ga": -0.62}, "in_equilibrium_with": ["the phases into which the crystal would decompose, in its place", "solid Ga₂O₃ from the Materials Project", "solid In₂O₃ from the Materials Project", "solid InO from Alexandria"], "adds_to_formation_energy_eV": 2.95}, "unpaired_electrons": {"-2": null, "-3": null}}, "ground_state": {"method": "r²SCAN", "program": "our DFT code", "energy_above_hull_meV_per_atom": 44, "magnetic_order": "none"}, "notes_on_the_results": {"notes": ["Aligned by the mean electrostatic potential, HSE06's valence-band top lies 0.77 eV below r²SCAN's, and its conduction-band bottom 0.21 eV above r²SCAN's, whose gap is 2.44 eV with the supercell's settings. Unless it is said below, a deep level stays put while those edges move, so its depth changes by that edge's shift.", "The level (−1/−2) isn't given: a further hole may well be held like the one before it, but this method can't show how deeply. At the level (−2/−3) the hole is localised on a single O (one with 1 Ga and 2 In neighbours). Its energy is taken from the orbital that it empties, in the distorted cell with that orbital filled, since r²SCAN would spread it out, and moves with the valence-band top from r²SCAN to HSE06.", "At a charge of −3, its 6 nearest O (at first 1.95 to 2.07 Å away) move about 0.2 Å outwards. At a charge of +1, one O atom nearby moves 1.9 Å, into the empty site, and then has 2 O at 1.45 to 1.51 Å. At a charge of +2, with one unpaired electron and 69% of the atoms' spin on two O, one O atom nearby moves 1.9 Å, into the empty site, and then has 2 O at 1.33 to 1.41 Å. At a charge of +3, one O atom nearby moves 1.9 Å, into the empty site, and then has 2 O at 1.29 to 1.40 Å. At a charge of −2 the defect has the localised hole. 70% of its orbital is on one O, with 15% on another O nearby. The first O's bond to Ga, of 1.93 Å, lengthens by 0.07 Å, and its 2 bonds to In, of 2.02 to 2.11 Å, lengthen by 0.09 Å.", "These energies put the crystal 42 meV per atom above its competing phases of other formulas, so it is taken as level with them, which narrows the chemical potentials' range or fixes them.", "At a charge of +1 at least one starting structure didn't settle, or rearranged the whole cell, and is left out. At a charge of −1 or above, the vacancy's holes can bond the anions around it in many ways. So further starting structures brought those anions together, or moved one towards the empty site. The most promising new structures, if any, were also relaxed in r²SCAN, and count where it finds them clearly lower. A still lower one isn't ruled out.", "This method gives each carrier all of its band edge's move from r²SCAN to HSE06, or none of it, though a carrier may really take a part. Carriers that several atoms near the defect share are given none, which may leave the calculated state too low at a charge of +3 and +2. So the energy at a charge of +3 turns on that, and isn't settled. That leaves the list of stable charges and the level (+3/+2) unsettled.", "A state at a charge of −1 isn't counted, since this method can't put a further, loosely held hole on the same footing as the trapped first one.", "With the Fermi level at the conduction-band bottom, In on Ga's site and a distant vacancy of In together seem to cost less, so there this vacancy may turn into such a pair. By this method a hole also traps itself in the perfect crystal, by 0.46 eV, so no more than the rest of its depth binds it to the defect. Whether a charge more positive than −1 is stable isn't known, since that turns on an energy that this method can't give.", "These numbers aren't settled, and are only for information. The charges that came out stable are +3, +2, +1, −2 and −3.", "The size correction reaches 2.1 eV, so the energy at a charge of −3 is less sure. Only the nearest neighbours are listed, so longer bonds may be left out. HSE06 often makes so wide a gap too narrow, by a few tenths of an eV or, in the widest, by over 2 eV, so levels may lie further from one edge or both than is given, and one just inside the true gap may be missed. The edges' error also passes into the formation energies of charged states, and of those with a shallow or localised carrier.", "Separate calculations, on this crystal or similar ones, suggest that, at a charge of +3, +2, +1, −1, −2 or −3, the vacancy may have a lower structure than this search found. So the values that this is estimated to change most aren't given, and others may be off by some tenths of an eV. The other values and notes are for the structures that were found, which may persist behind a barrier that wasn't calculated.", "The remaining notes are on the crystal's structure and ground state.", "The crystal lies 44 meV per atom above another structure of this formula, a measured one (COD 4031807) in space group P6_3/mmc."]}, "run_times": {"this_property": ["Our DFT code, r²SCAN single point (10 atoms, 98 k-points): 7 s on 4 vCPUs (AMD EPYC).", "Our DFT code, HSE06 single point with band energies (10 atoms, 98 k-points, bands at 3 k-points): 50 s on 16 vCPUs (AMD EPYC).", "Our DFT code, r²SCAN single point with band energies (10 atoms, 196 k-points, bands at 4 k-points): 9 s on 4 vCPUs (AMD EPYC).", "Our DFT code, r²SCAN DFPT Γ-point phonons, permittivity and Born charges with their ground state (10 atoms, 5×5×5 k-mesh, further k-points of its own for the field's response): 31 s on 16 vCPUs (AMD EPYC).", "pydefect, finite-size charge corrections, 70 runs: 2 to 4 s each on 4 vCPUs, summing to 2.6 min.", "Its runs, timed or not, include those on the perfect crystal, and any on an element, but not those behind its hull of competing phases."]}}